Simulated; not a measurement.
{"formula": "Ca4Ni3(CN)2C", "space_group": "C2/m", "property": "electric field gradients and quadrupole couplings", "method": {"name": "r²SCAN", "program": "our DFT code", "known_error": "In our tests on 74 crystals, 83 quadrupole couplings of various elements lay typically 10% from the measured ones, and within 25% four times in five, though small ones can be far off."}, "notes": ["The gradients are for atoms at rest. Vzz is the tensor's principal value of largest size. A coupling is the size of eQVzz/h, for the isotope's tabulated quadrupole moment Q (Stone, IAEA, INDC(NDS)-0833, 2021). A site's number counts its element's sites in the structure's order."], "caution": "Some of these results are doubtful; see the notes after them.", "values": {"sites": {"Ca1": {"Vzz_1e21_V_per_m2": 3.14, "asymmetry": 0.56, "isotope": "43Ca", "quadrupole_coupling_size_MHz": 3.1, "highest_NQR_line_MHz": 0.642}, "Ca2": {"Vzz_1e21_V_per_m2": -3.35, "asymmetry": 0.14, "isotope": "43Ca", "quadrupole_coupling_size_MHz": 3.3, "highest_NQR_line_MHz": 0.706}, "Ni1": {"Vzz_1e21_V_per_m2": -3.04, "asymmetry": 0.43, "isotope": "61Ni", "quadrupole_coupling_size_MHz": 11.9, "highest_NQR_line_MHz": 6.13}, "Ni2": {"Vzz_1e21_V_per_m2": 1.87, "asymmetry": 1.0, "isotope": "61Ni", "quadrupole_coupling_size_MHz": 7.33, "highest_NQR_line_MHz": 4.22}, "C1": {"Vzz_1e21_V_per_m2": 3.36, "asymmetry": 0.32}, "C2": {"Vzz_1e21_V_per_m2": -3.9, "asymmetry": 0.38}, "N": {"Vzz_1e21_V_per_m2": 1.84, "asymmetry": 0.48, "Vzz_axis": "along b", "isotope": "14N", "quadrupole_coupling_size_MHz": 0.909, "highest_NQR_line_MHz": 0.791}}}, "structure": {"cell": {"a": 11.462, "b": 3.695, "c": 9.014, "beta": 111.34}, "sites": [["Ca", "4i", 0.1058, 0, 0.4092], ["Ca", "4i", 0.2639, 0, 0.8367], ["Ni", "2a", 0, 0, 0], ["Ni", "4i", 0.4517, 0, 0.1711], ["C", "2b", 0, 0.5, 0], ["C", "4i", 0.3865, 0, 0.3191], ["N", "4i", 0.3028, 0, 0.3826]], "relaxed_in": "r²SCAN", "starting_structure": "a calculated one, made by putting other elements into a structure from the Materials Project or the Crystallography Open Database and relaxing it with the learned potential PET-OMat"}, "ground_state": {"method": "r²SCAN", "program": "our DFT code", "energy_above_hull_meV_per_atom": 72, "magnetic_order": "none"}, "notes_on_the_results": {"notes": ["By Löwdin's projections, N's p orbital along the axis of Vzz holds 1.35 electrons, and the two across it 1.37 each on average. These counts move charge from anions to cations, so they compare only between sites with like neighbours, and to about 0.03 electron. In our tests an imbalance of under 0.2 electron followed the gradient poorly.", "The gradient at Ni1 and Ni2 is less sure than the known error says. In our repeats of gradients over 0.3 × 10²¹ V/m² that passed our other checks, our DFT code's and VASP's sizes differed by over a quarter at 17 of 48 sites of Ni and 12 of 44 of Ir, against 4% of all others.", "At Ca1, Ca2, Ni1, Ni2, C1 and C2, a coarser mesh of k-points may change the gradient by up to a quarter, or by 0.04 × 10²¹ V/m² where it is small.", "Where the asymmetry is near 1, Vzz's sign and axis say little."]}, "run_times": {"this_property": ["Our DFT code, r²SCAN single point with electric field gradients, 2 runs (12 atoms): 17 s (588 k-points) and 28 s (1,152 k-points) on 16 vCPUs (AMD EPYC).", "Our DFT code, r²SCAN single point (12 atoms, 588 k-points): 15 s on 16 vCPUs (AMD EPYC).", "Together these used 16 vCPU-minutes."]}}